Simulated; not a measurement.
{"formula": "AgCuHgSiSe4", "space_group": "I-4", "property": "surface energy and band edges", "of": {"face": "(1 0 3)", "terminations": ["Se, with Si at 0.54 Å beneath it as cut", "Ag, with Se at 0.44 Å beneath it as cut"]}, "method": {"name": "r²SCAN on a slab, with HSE06 for the band edges that are marked so", "program": "dft", "known_error": "In our tests on ten faces, ionisation energies were on average 0.4 eV off in HSE06 and 0.8 in r²SCAN, and up to 1.1 and 1.7 too low (MgO), and seven faces' affinities 0.3 and 0.4 eV off on average, and up to 0.9 and 1.2; the surface energy is untested."}, "notes": ["The cut breaks 3.3 Ag–Se (2.63 Å), 3.3 Cu–Se (2.41 Å), 1.6 Hg–Se (2.72 Å) and 1.6 Si–Se (2.30 Å) bonds per nm², for the two new faces together.", "The slab's two sides differ, so its energy and stress are their means, and any pair of numbers is in the order of the terminations.", "The slab is bare and stoichiometric. A learned potential (PET-OMat) chose its cut and starting positions, from which r²SCAN relaxed it, with its middle held. A reconstruction may have been missed.", "The values leave out spin–orbit coupling.", "The remaining notes are on the crystal's structure and ground state.", "r²SCAN puts Cu's and Ag's filled d levels too high, so such a compound's gap is typically 0.6 to 1.1 eV too narrow, and can close."], "caution": "Some of these results are doubtful; see the notes after them.", "values": {"mean_surface_energy_J_per_m2": 0.33, "ionisation_energy_eV": [5.32, 5.28], "electron_affinity_eV": [5.15, 5.11], "ionisation_energy_hse06_eV": [5.8, 5.79], "electron_affinity_hse06_eV": [4.95, 4.94], "mean_tensile_surface_stress_averaged_over_directions_N_per_m": 0.5, "outer_atoms_move_out_from_slab_middle_A": [{"Se": -0.17}, {"Ag": -0.8}]}, "structure": {"cell": {"a": 5.864, "c": 11.209}, "sites": [["Ag", "2a", 0, 0, 0], ["Cu", "2b", 0, 0, 0.5], ["Hg", "2c", 0, 0.5, 0.25], ["Si", "2d", 0, 0.5, 0.75], ["Se", "8g", 0.2034, 0.2641, 0.6251]], "relaxed_in": "r²SCAN", "starting_structure": "a calculated one from the Open Quantum Materials Database", "slab": {"atoms": 48, "thickness_A": 18.9, "surface_cell": {"a": 5.86, "b": 10.83, "gamma": 105.7}}}, "ground_state": {"method": "r²SCAN", "program": "dft", "energy_above_hull_meV_per_atom": 8, "magnetic_order": "none"}, "notes_on_the_results": {"notes": ["Relaxing moves Ag atoms by up to 1.0 Å, so the values are of a face that has rearranged, and may no longer end as it was cut.", "Another cut of this face, which the learned potential puts about as low or lower, wasn't calculated to the end or failed a check."]}, "run_times": {"this_property": ["The learned potential PET-OMat, first guess at the structure, which DFT may not use (8 atoms): 8 s on 4 vCPUs (AMD EPYC).", "The learned potential PET-OMat, screening and relaxations of candidate slabs, 3 runs (at most 128 atoms): from 75 s (1 face) to 8.7 min (14 faces) on 16 vCPUs (AMD EPYC), summing to 11 min.", "r²SCAN single point, 21 runs: from 20 s (32 atoms, 6 k-points, cell with vacuum) to 9.7 min (96 atoms, 30 k-points, cell with vacuum) on 16 vCPUs (AMD EPYC), summing to 43 min.", "r²SCAN single point, 4 runs: from 33 s (24 atoms, 9 k-points, cell with vacuum) to 97 s (16 atoms, 110 k-points) on 4 vCPUs (AMD EPYC), summing to 3.5 min.", "r²SCAN relaxation in a fixed cell, 6 runs (cell with vacuum): from 31 s (24 atoms, 16 k-points, 5 steps) to 3.8 min (64 atoms, 12 k-points, 7 steps) on 16 vCPUs (AMD EPYC), summing to 11 min.", "r²SCAN single point with band energies, 3 runs (cell with vacuum): from 89 s (32 atoms, 25 k-points, bands at 38 k-points) to 4.0 min (64 atoms, 15 k-points, bands at 17 k-points) on 16 vCPUs (AMD EPYC), summing to 8.1 min.", "r²SCAN single point with band energies, 2 runs (8 atoms, bands at 1 k-point): 12 s (75 k-points) and 17 s (5×5×5 k-mesh) on 4 vCPUs (AMD EPYC).", "HSE06 single point with band energies, 2 runs (8 atoms, 75 k-points): 36 s (bands at 2 k-points) and 36 s (bands at 3 k-points) on 16 vCPUs (AMD EPYC).", "HSE06 single point, 3 runs: from 44 s (8 atoms, 75 k-points) to 23 min (32 atoms, 6 k-points, cell with vacuum) on 16 vCPUs (AMD EPYC), summing to 31 min.", "HSE06 single point (48 atoms, 6 k-points, cell with vacuum): 34 min on 32 vCPUs (AMD EPYC).", "Together these used 47 vCPU-hours.", "These runs were for 5 cuts of its faces together."]}}